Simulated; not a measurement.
{"step": "CH2CHC(C)O* + O* → CHCHC(C)O* + OH*", "face": "Ru(10-15)", "about": "Part of a network of reactions for the thermal atomic layer deposition of Ru on itself. The slab was cut from the crystal at rev-vdW-DF2's lattice (a = 2.711, c = 4.276 Å), and is 7.2 Å thick, with its lowest 50% of atoms held. It has narrow (0001) terraces, between steps of both close-packed sorts. In rev-vdW-DF2's tests of this slab with Cl, CO and an adatom, a finer k-mesh than the energies' moved an energy of adsorption by up to 0.01 eV (0.6%), a wider cell (where the site was the same) by 0.01 eV (0.6%), and more held layers by 0.13 eV (7.0%), where the percentages are of those energies' mean size.", "method": "Plane-wave PAW DFT in our DFT code. rev-vdW-DF2 made the structures and vibrations, from starts that learned potentials proposed, and r²SCAN+rVV10, optB88-vdW and RPBE are single points on those structures. optB88-vdW is close kin to rev-vdW-DF2, so their agreement shows little, and RPBE has no dispersion, so it binds large fragments too weakly. A star marks what is adsorbed. Each fragment is alone in its cell on a clean face, where a film that grows is crowded and rough. Energies are electronic, with no zero-point energy unless they say so. The slab is Ru80, with its lowest 40 atoms held, in a cell of 1.35 nm² by 22.5 Å, with a dipole correction. Its k-mesh is 2×2 shifted for structures and 3×3 for energies, which are extrapolated from a Gaussian smearing of 0.2 eV. Each energy had a search for lower electronic states. rev-vdW-DF2's also tested for a magnet, and the other methods have spin only where it found one. Wavenumbers are with the slab held still, so by the reduced mass the stretch of a bond to one of its atoms is too low, by up to about half where that atom is much the lighter. Reactants and products are each at their lowest found, and apart, from runs that aren't among those timed here. Atoms count as bonded within 1.22 times the sum of their covalent radii plus 0.1 Å, and hollows of different stacking aren't told apart.", "search": "The learned potential PET-MAD began 18 scans and 40 guesses with the bonds half made, and refined the lowest, which it also tried at 24 other places. Another learned potential climbed from 32 copies of the lowest tops. DFT tried 3 of the lowest paths, and a lower one may exist. Moves between sites and conformers are taken to be faster than the step. One calculator jumped between all these structures, which is the likely cause of any warning on its trajectory's energy.", "known_errors": ["Against 15 barriers of small molecules on Ru, Rh, Ir and NiAl, derived from measurements (three are those of functionals that match molecular beams, one of them RPBE), the mean absolute error was 0.41 eV (46% of the mean size) in rev-vdW-DF2, 0.50 (55%) in r²SCAN+rVV10, 0.35 (39%) in optB88-vdW and 0.16 (18%) in RPBE. On average rev-vdW-DF2 put the 7 from the gas 0.56 eV (77%) too low, the 5 splittings on the surface 0.29 eV (31%) too low and the 3 recombinations 0.28 eV (22%) too high. In rev-vdW-DF2, 29 differences between them of over 0.2 eV (0.87 on average) were 58% off, and 86% had the right sign. So rev-vdW-DF2 missed our pass mark (0.2 eV and 25%, with differences under 50% off and 85% right in sign). RPBE met it. Trends between faces are barely tested. No measured case had a halogen, a precursor or a large ligand, or was on Mo or a silicide.", "A random 162 steps were searched again on PET-MAD alone, about three times as hard and from another seed. In rev-vdW-DF2 its top was over 0.1 eV lower (about 14% of a typical barrier) in 24, and that much higher in 11. Only 10 of the lower ones were converged saddles that lead to the products, and those were at most 0.5 eV lower.", "As a test of the program alone, VASP made r²SCAN+rVV10 single points on the same structures for 1099 steps of smaller fragments without spin. Its barriers differed from our DFT code's by a mean 0.004 eV (0.6% of their mean size), and by at most 0.03."], "outcome": "The top is a saddle that was converged on DFT's forces, with a negative curvature along its mode. DFT relaxations from its two sides gave the structures before and after it. Those could stop at 0.05 eV/Å, so either may be a shelf and no true minimum.", "top_above_the_reactants_eV": {"rev-vdW-DF2": 1.77, "r²SCAN+rVV10": 1.84, "optB88-vdW": 1.8, "RPBE": 2.03, "range": "0.26 eV, 14% of their mean size (0.07 eV without RPBE)"}, "reaction_energy_eV": {"rev-vdW-DF2": 0.47, "r²SCAN+rVV10": 0.44, "optB88-vdW": 0.59, "RPBE": 0.68, "range": "0.24 eV, 44% of their mean size (0.15 eV without RPBE)", "signs": "agree"}, "rates": {"about": "By transition-state theory, at kT/h over the highest in free energy of the top and the two sides, with no tunnelling, diffusion or count of equivalent paths. Where two fragments meet, a constant is per site, and is to be multiplied by both coverages. The adsorbate's atoms vibrate harmonically on a rigid slab, with imaginary modes and those under 50 cm⁻¹ raised to that, which understates the entropy of what is loosely bound.", "°C": [200, 300, 400], "forward": {"rev-vdW-DF2_zero_point_change_to_the_top_eV": -0.18, "rev-vdW-DF2_prefactor_over_the_top_at_300_°C_per_s": "5.0e+12", "log10_rate_constant_per_s": {"rev-vdW-DF2": [-4.3, -1.3, 0.8], "r²SCAN+rVV10": [-5.1, -2.0, 0.3], "optB88-vdW": [-4.7, -1.6, 0.6], "RPBE": [-7.1, -3.6, -1.2], "range": [2.8, 2.3, 2.0], "range_without_RPBE": [0.8, 0.7, 0.5]}}, "backward": {"rev-vdW-DF2_zero_point_change_to_the_top_eV": -0.11, "rev-vdW-DF2_prefactor_over_the_top_at_300_°C_per_s": "3.0e+12", "log10_rate_constant_per_s": {"rev-vdW-DF2": [-0.3, 2.0, 3.5], "r²SCAN+rVV10": [-1.4, 1.0, 2.7], "optB88-vdW": [0.6, 2.7, 4.2], "RPBE": [-0.8, 1.5, 3.1], "range": [2.0, 1.7, 1.5], "range_without_RPBE": [2.0, 1.7, 1.5]}}}, "in_rev-vdW-DF2": {"apart": {"CH2CHC(C)O*": "C to 3 Ru; C to 2 Ru; O to 1 Ru; C to 1 Ru (×2)", "O*": "O to 2 Ru", "CHCHC(C)O*": "C to 3 Ru (×2); C to 1 Ru (×2); O to 1 Ru; H to 1 Ru", "OH*": "O to 2 Ru"}, "along_the_path": {"before": {"eV_against_the_top_on_the_structures_mesh": -1.17, "parting_C6–H8_Å": 1.09, "forming_H8–O9_Å": 2.72, "bonded": "C to 3 Ru; C to 2 Ru; O to 1 Ru; C to 1 Ru (×2); O to 2 Ru"}, "top": {"eV_against_the_top_on_the_structures_mesh": 0.0, "parting_C6–H8_Å": 1.39, "forming_H8–O9_Å": 1.31, "bonded": "C to 3 Ru; C to 1 Ru (×2); O to 2 Ru (×2)"}, "after": {"eV_against_the_top_on_the_structures_mesh": -0.77, "parting_C6–H8_Å": 2.7, "forming_H8–O9_Å": 0.98, "bonded": "C to 3 Ru; C to 1 Ru (×2); O to 2 Ru (×2)"}}, "at_the_top": {"bonds_to_the_slab_Å": {"C1–Ru(s)": [1.96, 2.02, 2.09], "C2–Ru(s)": [2.48], "O3–Ru(s)": [2.11, 2.25], "C6–Ru(s)": [2.16], "O9–Ru(s)": [1.99, 2.02]}, "own_bonds_Å": {"C1–C2": 1.43, "C2–O3": 1.37, "C2–C4": 1.45, "C4–H5": 1.1, "C4–C6": 1.4, "C6–H7": 1.1, "C6–H8": 1.39}, "bader_charge_e": -1.83, "bader_charges_e": {"C1": -0.51, "C2": 0.47, "O3": -1.02, "C4": -0.02, "H5": 0.05, "C6": -0.33, "H7": 0.03, "H8": 0.4, "O9": -0.91}, "work_function_eV": {"clean": 4.87, "with_it": 4.98}, "d_band_centre_of_the_bonded_atoms_when_clean_eV": -1.44, "largest_move_of_a_slab_atom_Å": 0.14, "wavenumbers_cm-1": "1583i 153 172 275 292 318 331 345 379 417 482 502 538 581 674 697 830 909 1036 1091 1104 1207 1287 1322 1391 2953 3007", "structure_Å": "C1 0.00 0.00 -0.06; C2 0.79 -0.64 0.95; O3 1.92 0.02 1.35; C4 0.44 -1.88 1.62; H5 1.11 -2.11 2.46; C6 -0.55 -2.81 1.27; H7 -0.42 -3.75 1.83; H8 -1.92 -2.76 1.46; O9 -3.20 -3.04 1.47; Ru(s) 0.36 1.42 -1.45; Ru(s) 0.66 -1.36 -1.51; Ru(s) -1.85 -0.21 -0.68; Ru(s) 2.99 -1.09 -0.09; Ru(s) 2.65 1.60 -0.09; Ru(s) -1.36 -2.92 -0.73; Ru(s) -3.70 -1.75 0.04; Ru(s) -3.35 -4.49 0.09"}}, "run_times": ["a search for a fragment's poses with the learned potential PET-MAD (88 atoms): 487 s on 16 vCPUs (AMD EPYC).", "a search for a step's saddles with the learned potential PET-MAD (89 atoms): 454 s on 16 vCPUs (AMD EPYC).", "rev-vdW-DF2 search for a saddle and its ends in our DFT code, with the learned potential PET-MAD choosing the steps, 2 runs (89 atoms): 607 to 852 s each on 16 vCPUs (AMD EPYC, Intel Xeon).", "rev-vdW-DF2 relaxation of a slab in our DFT code (80 atoms): 45 s on 16 vCPUs (AMD EPYC).", "rev-vdW-DF2 single point on a slab in our DFT code, with a search for lower electronic states, 3 runs (80 to 89 atoms): 29 to 460 s each on 16 vCPUs (AMD EPYC).", "r²SCAN+rVV10 single point on a slab in our DFT code, with a search for lower electronic states, 2 runs (80 to 89 atoms): 156 to 410 s each on 16 vCPUs (AMD EPYC, Intel Xeon).", "optB88-vdW single point on a slab in our DFT code, with a search for lower electronic states, 2 runs (80 to 89 atoms): 54 to 163 s each on 16 vCPUs (AMD EPYC, Intel Xeon).", "RPBE single point on a slab in our DFT code, with a search for lower electronic states, 2 runs (80 to 89 atoms): 37 to 91 s each on 16 vCPUs (AMD EPYC, Intel Xeon).", "searches for saddles and their ends with a learned potential, and not DFT (89 atoms): 12 s on one shared H100.", "rev-vdW-DF2 force constants of an adsorbate by finite differences in our DFT code, 2 runs (89 atoms): 640 to 1,511 s each on 16 vCPUs (AMD EPYC, Intel Xeon)."]}